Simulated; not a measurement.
{"formula": "Nb3C2", "space_group": "R-3c", "property": "plasma frequency and Fermi velocity", "method": {"name": "r²SCAN", "program": "The DFT code and BoltzTraP2 26.3.1", "known_error": "In our tests on 28 metals, its plasma frequencies missed the measured ones by 13% in the median and were mostly too high, most of all in the magnets Fe and FeSn, at 1.7 and 2.6 times the measured."}, "notes": ["BoltzTraP2 interpolated the bands from 189 irreducible k-points. The sums over the Fermi surface are at 300 K, without spin–orbit coupling. The plasma frequency is Drude's, unscreened. All electrons are taken to have one mean free path λ, which isn't calculated. Correlations that make electrons heavier are left out."], "caution": "The crystal's structure or ground state is in some doubt; see the notes after the results.", "values": {"plasma_frequency_eV": 3.91, "rms_fermi_velocity_1e5_m_per_s": 3.65, "resistivity_times_mean_free_path_1e-16_ohm_m2": 12.7, "lowest_plasma_frequency_eV": 3.17, "highest_plasma_frequency_eV": 5.08, "resistivity_times_mean_free_path_along_best_axis_1e-16_ohm_m2": 7.77, "resistivity_times_mean_free_path_along_worst_axis_1e-16_ohm_m2": 18.5}, "structure": {"cell": {"a": 5.474, "c": 15.044}, "sites": [["Nb", "18e", 0.3245, 0, 0.25], ["C", "12c", 0, 0, 0.159]], "relaxed_in": "r²SCAN", "starting_structure": "a calculated one from the Alexandria database"}, "ground_state": {"method": "r²SCAN", "program": "dft", "energy_above_hull_meV_per_atom": 41, "magnetic_order": "none"}, "notes_on_the_results": {"notes": ["The plasma frequency is 3.17 eV in the ab plane and 5.08 along c, with a root mean square of 3.91. On their own k-mesh, these sums have 0.57 states per eV and atom at the Fermi level.", "The resistivity times λ is 18.5 × 10⁻¹⁶ Ω m² in the ab plane and 7.77 along c, with a harmonic mean of 12.7.", "The remaining notes are on the crystal's structure and ground state.", "Another structure of this formula, one from Alexandria in space group Fddd, lies 20 meV per atom below the crystal."]}, "run_times": {"this_property": ["r²SCAN single point with band energies (10 atoms, 7×7×7 k-mesh, bands at 72 k-points): 14 s on 4 vCPUs (AMD EPYC).", "r²SCAN single point with band energies, 2 runs (10 atoms, 7×7×7 k-mesh): 8 s (bands at 189 k-points) and 11 s (bands at 320 k-points) on 16 vCPUs (AMD EPYC).", "BoltzTraP2, band interpolation and Boltzmann transport, 2 runs (10 atoms, 6 bands): 5 s (72 irreducible k-points) and 6 s (189 irreducible k-points) on 4 vCPUs (AMD EPYC).", "Together these used 6.7 vCPU-minutes."]}}